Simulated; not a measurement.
{"formula": "VBe12", "space_group": "I4/mmm", "property": "optical response and colour of a metal", "method": {"name": "r²SCAN", "program": "dft", "known_error": "In our tests on 21 metals, its reflectance near 633 nm missed the measured one by 4 percentage points in the median, but by 19 to 28 in copper, TiN and AuAl₂, and in an earlier test by 38 in VN."}, "notes": ["The spectrum is that of independent particles, without local fields or spin–orbit coupling. The free electrons' damping isn't calculated, but taken as 0.1 eV. The transitions between bands are smeared by 0.1 eV, and their lifetimes, which would smooth peaks and dips, are left out.", "A reflectance is a flat surface's at normal incidence, and the colour is that of its mirror reflection in daylight. They and ε are means over polarisations. The film is free-standing and has that mean ε, and the sunlight is AM1.5G. The sphere is far smaller than the wavelength, and a value for a range is a mean over photon energy.", "These are the figures of the magnetic order that is given, and can change much with that order. The plasma energy and colour can be far off if the moments are false.", "The lowest plasmon is taken as the first energy at which ε₁ rises through zero with an ε₂ under 2, or under 5 if that zero is sharp. The strongest peak of energy loss can lie far higher. Over 8 eV ε₁ often grazes zero, so the plasmon can be many eV wide, and another zero could have counted. Its energy hasn't been tested against measurement.", "The remaining notes are on the crystal's structure and ground state.", "r²SCAN can give a metal moments that are too large, or that the real one lacks, and can choose the wrong order."], "values": {"unscreened_plasma_energy_of_free_electrons_eV": 3.98, "least_unscreened_plasma_energy_over_polarisations_eV": 3.28, "polarisation_of_plasmon_and_onset": "along c", "lowest_plasmon_eV": 20.05, "interband_onset_eV": null, "reflectance_percent": {"450 nm": 48, "550 nm": 45, "633 nm": 49, "650 nm": 50}, "permittivity_at_633_nm": {"ε1": 1.5, "ε2": 16}, "interband_ε2": {"0.5 eV": 46, "0.75 eV": 48, "1 eV": 32, "1.25 eV": 25, "1.5 eV": 19, "2 eV": 16, "3 eV": 15, "5 eV": 13}, "colour_CIELAB": {"L*": 74, "a*": 2, "b*": -2, "C*": 3}, "sunlight_absorbed_by_an_opaque_piece_percent": 45, "daylight_through_a_10_nm_film_percent": 28, "width_of_hyperbolic_range_eV": 0.0, "absorption_of_a_small_sphere_in_water_um2_per_um3": {"400 to 700 nm": 14, "700 to 1350 nm": 6.1}, "mean_interband_ε2_from_800_to_2500_nm": 34}, "structure": {"cell": {"a": 7.213, "c": 4.139}, "sites": [["V", "2a", 0, 0, 0], ["Be", "8f", 0.25, 0.25, 0.25], ["Be", "8i", 0.3488, 0, 0], ["Be", "8j", 0.2884, 0.5, 0]], "relaxed_in": "r²SCAN", "starting_structure": "a calculated one from the Materials Project"}, "ground_state": {"method": "r²SCAN", "program": "dft", "energy_above_hull_meV_per_atom": 0, "magnetic_order": "antiferromagnetic"}, "notes_on_the_results": {"notes": ["The free electrons' plasma energy is 3.98 eV (3.3 across c and 5.1 along c). The plasmon is given for light polarised along c, where the crystal conducts best. That polarisation's ε₁ first rises through zero at 1.97 eV, but with an ε₂ of 16 that is too damped to count as a plasmon. The lowest zero that is sharp, or has little loss, is the plasmon at 20.05 eV.", "Up to 8 eV, the mean ε₂ of the transitions between bands has a local peak of 15 at 4.0 eV. For light polarised along c, the ε₂ of the transitions between bands is already over 1 at 0.3 eV, the lowest energy that is looked at, so no onset is given. A clear window, in which it stays under 1 just above the plasmon, is looked for only where the plasmon lies under 5 eV.", "At 633 nm, by axis, ε is 2.4 + 16i across c and −0.45 + 16i along c. Depending on the polarisation, it reflects 48% across c and 51% along c, a contrast of 3 points.", "The absorption of a small sphere of it in water has no strong, clear peak between 0.5 and 5 eV, but rises to 41 μm² per μm³ by 5 eV. The sphere's plasmon needs ε₁ near −3.5 and a small ε₂.", "From 3.08 eV to 3.56 eV, ε₁ is negative for one polarisation and positive for another, and that is the widest of several such stretches. But to count as hyperbolic it has to be larger in size than ε₂ in both, and no such range is 0.05 eV wide. Within that stretch it comes nearest at 3.32 eV, where ε is 3.0 + 13i across c and −2.6 + 13i along c."]}, "run_times": {"this_property": ["r²SCAN single point with independent-particle optics (26 atoms, 400 k-points, 88 empty bands, spin-polarised): 9.3 min on 16 vCPUs (AMD EPYC)."]}}